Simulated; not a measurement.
{"guest": "S", "face": "NbSi₂(10-12)", "about": "S in place of Nb, from the face inwards. That bears on whether it gathers at the face of a growing film of NbSi2, or is buried in it. The face was cut from the crystal with a = 4.81, c = 6.61 Å, with Si outermost.", "method": "Plane-wave PAW DFT in VASP 6.6.1, with its usual datasets at 450 eV. rev-vdW-DF2 made the structures, from the proposals of the learned potential PET-MAD. RPBE, BEEF-vdW and r²SCAN+rVV10 are single points on those, with all lengths scaled to each one's own lattice. The face is an ideal one, in a small cell with no other defect, and energies are electronic unless they say otherwise. The slab is Nb24Si52, 10.2 Å thick with its lowest 24 atoms held, in a cell of 1.02 nm² by 23.9 Å. Its k-mesh is 2×2 shifted for structures and 4×3 shifted for energies, which are extrapolated from a Gaussian smearing of 0.2 eV, and have a dipole correction. The slab's runs have no spin, and each state was tested for a magnet from one start in rev-vdW-DF2. As the clean slab relaxed, an atom moved by 0.39 Å from the ideal cut. Against rev-vdW-DF2's, lengths are +0.5% in RPBE, +0.0% in BEEF-vdW, -0.4% in r²SCAN+rVV10. The guest is counted from H2S less H2, in the gas, and the atom that it replaces from solid Nb, which needn't be in equilibrium with this compound.", "search": "One Nb atom was replaced in each of 4 of its planes. At each site, PET-MAD relaxed 32 starts up to 1.5 Å off the site, and DFT the lowest one or two that stayed within 2.4 Å of it and left the other atoms on theirs. Any structure in which whole planes of the film had slid was set aside, even if lower, since these values are for the unfaulted film. The guest may be lower between the atoms, on top of the face, or where a neighbour has filled the site, none of which is sought here, and nor is any barrier.", "known_errors": ["Our check against measurements, mostly quoted ones, had only lone atoms in pure metals, with no halogen and only two on a lattice site. It added the interstitials' zero-point energies. For the deepest H's energy against the enthalpy of solution in the bulk, in 14 cases (H), rev-vdW-DF2 was off by a mean 0.11 eV (24% of their mean size), and by 21% in the changes between them, which met our mark. The first figure is 42% in RPBE, 52% in BEEF-vdW and 23% in r²SCAN+rVV10. For the face's state against the deepest, beside the enthalpy of segregation, in 15 cases (C, S, Si and H), rev-vdW-DF2 was off by a mean 0.29 eV (23% of their mean size), and by 56% in the changes between them, which missed our mark. The first figure is 25% in RPBE, 25% in BEEF-vdW and 30% in r²SCAN+rVV10. Those on a lattice site were off by 0.70 eV (50%) and 0.75 eV (79%), against measurements that we had marked beforehand as weak.", "In random samples, the differences between a case's states and tops moved by a mean 0.01 eV (1% of their mean size) and at most 0.10 eV, in 174 cases, with two more k-points each way in rev-vdW-DF2. Lone atoms' formation energies then moved by a mean 0.01 eV (1% of their mean size) and at most 0.14 eV, in 171 cases. The Bader charges' grid wasn't tested.", "Our DFT code, a second code with its own datasets, differed on the energies between states and tops by a mean 0.02 eV (1% of their mean size) and at most 0.14 eV, in 122 cases, and in r²SCAN+rVV10 by a mean 0.02 eV (1% of their mean size) and at most 0.15 eV, in 122 cases. It didn't repeat the formation energies.", "On lattice sites, a larger slab moved those differences in rev-vdW-DF2 by a mean 0.11 eV (13% of their mean size) and at most 0.53 eV, in 18 cases, and the formation energies by a mean 0.09 eV (5% of their mean size) and at most 0.59 eV, in 20 cases.", "Between the atoms, a larger slab moved those differences in rev-vdW-DF2 by a mean 0.08 eV (4% of their mean size) and at most 0.37 eV, in 9 cases, and the formation energies by a mean 0.05 eV (4% of their mean size) and at most 0.20 eV, in 9 cases.", "With three times the starts, on the same potential, 1 of 119 states and 1 of 15 tops were new or over 0.05 eV lower."], "sites": [{"site_under_the_outermost_atoms_Å": 0.7, "the_guest_lies": "beside or over the vacancy, rather than in it", "formation_energy_eV": {"rev-vdW-DF2": 0.9, "RPBE": 1.34, "BEEF-vdW": 1.02, "r²SCAN+rVV10": 1.11, "range": "0.44 eV, 40% of their mean size", "signs": "agree"}, "energy_over_that_at_4.1_Å_eV": {"rev-vdW-DF2": -2.86, "RPBE": -3.09, "BEEF-vdW": -3.24, "r²SCAN+rVV10": -3.26, "range": "0.40 eV, 13% of their mean size", "signs": "agree"}, "in_rev-vdW-DF2": {"move_off_the_site_Å": 2.34, "height_over_the_clean_face's_outermost_atoms_Å": 0.89, "nearest_neighbours_Å": {"Si": [2.1], "Nb": [2.53]}, "bader_charge_e": -1.0, "largest_move_of_a_film_atom_Å": 0.82, "it_and_its_neighbours_Å": "S 0.00 0.00 0.89; Si -1.64 0.79 -0.17; Nb -0.50 -1.43 -1.15"}}, {"site_under_the_outermost_atoms_Å": 1.2, "the_guest_lies": "beside or over the vacancy, rather than in it", "formation_energy_eV": {"rev-vdW-DF2": 1.36, "RPBE": 1.94, "BEEF-vdW": 1.6, "r²SCAN+rVV10": 1.78, "range": "0.58 eV, 35% of their mean size", "signs": "agree"}, "energy_over_that_at_4.1_Å_eV": {"rev-vdW-DF2": -2.4, "RPBE": -2.5, "BEEF-vdW": -2.65, "r²SCAN+rVV10": -2.59, "range": "0.25 eV, 10% of their mean size", "signs": "agree"}, "in_rev-vdW-DF2": {"move_off_the_site_Å": 1.85, "height_over_the_clean_face's_outermost_atoms_Å": 0.13, "nearest_neighbours_Å": {"Si": [2.2], "Nb": [2.63]}, "bader_charge_e": -0.95, "largest_move_of_a_film_atom_Å": 1.15, "it_and_its_neighbours_Å": "S 0.00 0.00 0.13; Si -2.10 0.18 -0.50; Nb 1.30 -1.68 -1.43"}}, {"site_under_the_outermost_atoms_Å": 3.3, "the_guest_lies": "beside or over the vacancy, rather than in it", "formation_energy_eV": {"rev-vdW-DF2": 3.39, "RPBE": 4.07, "BEEF-vdW": 3.86, "r²SCAN+rVV10": 3.99, "range": "0.68 eV, 18% of their mean size", "signs": "agree"}, "energy_over_that_at_4.1_Å_eV": {"rev-vdW-DF2": -0.37, "RPBE": -0.36, "BEEF-vdW": -0.39, "r²SCAN+rVV10": -0.38, "range": "0.03 eV, 8% of their mean size", "signs": "agree"}, "in_rev-vdW-DF2": {"move_off_the_site_Å": 0.97, "height_over_the_clean_face's_outermost_atoms_Å": -3.19, "nearest_neighbours_Å": {"Si": [2.35, 2.43, 2.44, 2.54], "Nb": [2.67, 2.67]}, "bader_charge_e": -1.12, "largest_move_of_a_film_atom_Å": 0.44, "it_and_its_neighbours_Å": "S 0.00 0.00 -3.19; Si -1.91 -0.98 -2.23; Si -0.21 -0.52 -5.55; Si -1.66 1.50 -4.15; Si 1.08 0.52 -0.94; Nb -0.29 -2.60 -3.69; Nb -1.46 1.55 -1.57"}}, {"site_under_the_outermost_atoms_Å": 4.1, "the_guest_lies": "beside or over the vacancy, rather than in it", "formation_energy_eV": {"rev-vdW-DF2": 3.76, "RPBE": 4.44, "BEEF-vdW": 4.25, "r²SCAN+rVV10": 4.37, "range": "0.68 eV, 16% of their mean size", "signs": "agree"}, "in_rev-vdW-DF2": {"move_off_the_site_Å": 1.06, "height_over_the_clean_face's_outermost_atoms_Å": -3.24, "nearest_neighbours_Å": {"Si": [2.22, 2.23], "Nb": [2.62]}, "bader_charge_e": -1.21, "largest_move_of_a_film_atom_Å": 0.57, "it_and_its_neighbours_Å": "S 0.00 0.00 -3.24; Si -1.12 0.18 -1.34; Si 1.41 1.68 -2.83; Nb 1.33 -0.79 -1.13"}}], "doubts": ["Some of these results are doubtful; see the notes after them."], "notes_on_the_results": {"doubts": ["The state at 1.2 Å isn't the lowest that was found. A structure with the guest over 2.4 Å from the site lies 0.20 eV lower, in rev-vdW-DF2 on the structures' mesh, and such structures weren't sought for themselves.", "The state at 3.3 Å isn't the lowest that was found. A structure with one of the film's atoms moved by over 1.5 Å lies 0.70 eV lower, in rev-vdW-DF2 on the structures' mesh, and such structures weren't sought for themselves."]}, "run_times": ["a search with the learned potential PET-MAD, 5 runs (76 atoms): 61 to 105 s each on 16 vCPUs (AMD EPYC, Intel Xeon).", "rev-vdW-DF2 single point on a slab in our DFT code, 5 runs (76 atoms): 43 to 105 s each on 16 vCPUs (AMD EPYC, Intel Xeon).", "r²SCAN+rVV10 single point on a slab in our DFT code, 5 runs (76 atoms): 109 to 148 s each on 16 vCPUs (AMD EPYC, Intel Xeon)."]}